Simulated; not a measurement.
{"formula": "YMnSn2", "space_group": "Pbam", "property": "electric field gradients and quadrupole couplings", "method": {"name": "r²SCAN", "program": "dft", "known_error": "In our tests on 74 crystals, none a known magnet or with a U, 83 quadrupole couplings lay typically 10% from the measured ones, but small ones can be far off, and in four salts with nearly degenerate d orbitals Fe's Mössbauer splittings were mostly 1.6 to 3 times too large."}, "notes": ["The gradients are for atoms at rest. Vzz is the tensor's principal value of largest size. A coupling is the size of eQVzz/h, for the isotope's tabulated quadrupole moment Q (Stone, IAEA, INDC(NDS)-0833, 2021). A site's number counts its element's sites in the structure's order.", "Spin–orbit coupling is left out, which can move the gradients at and beside Sn. In our tests it moved some heavy elements' by next to nothing, and Bi's in Bi₂Se₃ by over half.", "The gradients are those of the magnetic state, whose order, uneven filling of the orbitals or slight distortion can give a site a gradient or an asymmetry that the structure's symmetry forbids. Where it makes a site's atoms differ, the largest is given. An NQR line leaves out the hyperfine field of that order, which would split it.", "The remaining notes are on the crystal's structure and ground state.", "r²SCAN can give a metal moments that are too large, or that the real one lacks, and can choose the wrong order."], "caution": "Some of these results are doubtful; see the notes after them.", "values": {"sites": {"Y1": {"Vzz_1e21_V_per_m2": -1.7, "asymmetry": 0.19}, "Y2": {"Vzz_1e21_V_per_m2": 1.31, "asymmetry": 0.36}, "Mn1": {"Vzz_1e21_V_per_m2": -1.02, "asymmetry": 0.55, "Vzz_axis": "along b", "isotope": "55Mn", "quadrupole_coupling_size_MHz": 8.17, "highest_NQR_line_MHz": 2.33}, "Mn2": {"Vzz_1e21_V_per_m2": 0.26, "asymmetry": 0.9, "Vzz_axis": "at 68° to its shortest bond (to Sn)", "isotope": "55Mn", "quadrupole_coupling_size_MHz": 2.07, "highest_NQR_line_MHz": 0.556}, "Sn1": {"Vzz_1e21_V_per_m2": 18.5, "asymmetry": 0.02}, "Sn2": {"Vzz_1e21_V_per_m2": 6.19, "asymmetry": 0.36}, "Sn3": {"Vzz_1e21_V_per_m2": -18.3, "asymmetry": 0.36}, "Sn4": {"Vzz_1e21_V_per_m2": -14.4, "asymmetry": 0.9}, "Sn5": {"Vzz_1e21_V_per_m2": 4.97, "asymmetry": 0.3}}}, "structure": {"cell": {"a": 10.669, "b": 11.708, "c": 8.902}, "sites": [["Y", "4g", 0.1651, 0.1797, 0], ["Y", "8i", 0.1709, 0.4517, 0.2478], ["Mn", "4e", 0, 0, 0.2441], ["Mn", "8i", 0.0836, 0.753, 0.2487], ["Sn", "4g", 0.0403, 0.6188, 0], ["Sn", "4g", 0.1305, 0.8985, 0], ["Sn", "4h", 0.0354, 0.6205, 0.5], ["Sn", "4h", 0.1216, 0.9032, 0.5], ["Sn", "8i", 0.1687, 0.1804, 0.3402]], "relaxed_in": "r²SCAN", "starting_structure": "a calculated one from the Materials Project"}, "ground_state": {"method": "r²SCAN", "program": "dft", "energy_above_hull_meV_per_atom": 0, "magnetic_order": "ferromagnetic"}, "notes_on_the_results": {"notes": ["At Mn2, a coarser mesh of k-points changes the gradient by 10%.", "By Löwdin's projections, Mn1's d orbitals hold 5.55 electrons, and dxy + dx²−y² − (dxz + dyz)/2 − dz² is −0.05, with z along the axis of Vzz; Mn2's d orbitals hold 5.55 electrons, and dxy + dx²−y² − (dxz + dyz)/2 − dz² is +0.01, with z along the axis of Vzz. These counts move charge from anions to cations, so they compare only between sites with like neighbours, and to about 0.03 electron. A positive imbalance makes Vzz more positive, but uneven p orbitals, which aren't counted, often outweigh it.", "At Y1, Y2, Sn1, Sn2, Sn3, Sn4 and Sn5, a coarser mesh of k-points may change the gradient by up to a quarter, or by 0.04 × 10²¹ V/m² where it is small.", "Where the asymmetry is near 1, Vzz's sign and axis say little."]}, "run_times": {"this_property": ["r²SCAN single point with electric field gradients, 2 runs (48 atoms, spin-polarised): 2.1 min (54 k-points) and 8.6 min (96 k-points) on 16 vCPUs.", "r²SCAN single point (48 atoms, 128 k-points, spin-polarised): 21 min on 16 vCPUs (Intel Xeon).", "Together these used 8.6 vCPU-hours."]}}